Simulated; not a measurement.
{"film": "amorphous In–Ga oxide (In:Ga = 3:1)", "defect": "one added H", "method": "Plane-wave PAW DFT in VASP 6.6.1, with the potentials In_d, Ga_d_GW, Zn, O and H, at 450 eV, in a periodic amorphous cell of about 72 metal atoms, made self-consistent at the one k-point (¼, ¼, ¼). Each run begins with a rough one in PBEsol, which in a charged cell gives a BRMIX warning, as it starts from neutral atoms. Every run is a single point at a structure that r²SCAN relaxed in our DFT code, in a cell that a learned potential had quenched. A defect's structure is a minimum from a search about one site. It needn't be the lowest there, nor its charge the stable one. The cell has one defect for about 100 O, and a uniform background cancels any charge. Its O are matched to the perfect film's by the least movement, which also names any vacant site, and a distance from the defect is from the nearest of that site and its H. r²SCAN and LAK are meta-GGAs, and HSE06 is a screened hybrid. A quadrupole coupling, as NMR sees it, is C_Q = eQV_zz/h, where V_zz is the largest principal value in size of the electric field gradient at the nucleus, with the atoms at rest and no spin. η is that tensor's asymmetry, from 0 to 1, and near 1 the sign of C_Q means little. Q is 2.85783 for ²H, −25.58 for ¹⁷O, 772 for ¹¹⁵In, 107 for ⁷¹Ga and 122 for ⁶⁷Zn, in mb (Pyykkö, Mol. Phys. 116, 1328, 2018), the last good to 8%. The cores are frozen, so their polarisation is left out. The atoms described are any H, any hydroxyl's O, the nearest metal to any H on metal and, where electrons are trapped, the nearby metal or pair of metals whose spheres gain most s electrons in r²SCAN. Beside an H, those must also match the metals that hold the electrons in our DFT code. If that leaves no O or no metal, the most changed one is added, which is that within 4 Å whose 1s level the defect moves most, up or down. In, Ga and Zn count as bonded to O within 2.65, 2.35 and 2.5 Å, and to H within 2.45, 2.2 and 2.25, and H to O within 1.3.", "film's_making": "The film is modelled by 8 cubic, periodic and stoichiometric cells of 180 atoms, with no surface and no hydrogen of their own. A learned potential cooled each from a melt, at 10 K/ps from 1,900 to 700 K, at no pressure. r²SCAN relaxed the cells to zero pressure, though a cube keeps a shear stress of about 1 GPa, and aged them: it put a vacancy (neutral, and +2) or a proton at each O, or a hydride beside each metal atom, relaxed, undid that and relaxed again, and kept any form that was over 0.04 eV lower with no O–O or metal–metal bond. A wider search can still find lower ones. A sputtered or ALD film isn't made so, and its structure may differ.", "known_errors": "Against PySCF's r²SCAN with all electrons in 11 small molecules, the gradients at In, Ga and Zn were on average 10 to 12% too small with the usual potentials, and 2 to 4% with semicore ones, which free the next s and p shells. With either they were about 4% too small at O, and 3% too large at H. In four cells of amorphous InGaZnO₄, semicore potentials raised In's by 10%, Ga's by 9% and Zn's by 4%. No value here is corrected for that. In five defects' cells with the usual potentials, a cutoff of 600 eV or four k-points moved an element's in r²SCAN by under 1% on average. No larger cell was tried, and no second code has repeated a film.", "lab_check": "Against seven measured couplings of Zn, Ga and O in crystalline oxides and hydroxides, r²SCAN's median miss was 20%, which misses our bar of 15%, LAK's 20% and HSE06's 18%. r²SCAN's were 20 to 26% too small at three Ga, 43% at the one Zn, and up to 17% too large at three O. With semicore potentials, which we tried afterwards, its median miss was 18%. We found none at In or H, or in a film.", "series": "Quadrupole couplings: added H atoms in amorphous In–Ga oxide (In:Ga = 3:1)", "cell": {"name": "cell 8, site 134", "atoms_with_no_defect": "In54 Ga18 O108", "side_Å": 13.25, "film's_density_g/cm³": 6.51}, "charge": "+1", "hydrogen_is": "a hydroxyl", "atoms_within_4_Å_of_the_defect_or_described_below,_by_their_numbers_in_this_cell,_xyz_in_Å": "H 180: 0.00 0.00 0.00; O 75: 0.69 0.68 -0.07; O 149: 0.34 -1.72 1.05; O 153: -0.44 -1.39 -1.87; In 7: 2.15 -0.69 0.87; In 40: -0.21 2.44 0.86; Ga 69: -2.12 -0.68 -1.67; In 1: 1.33 -0.35 -2.48; O 134: -2.71 -0.94 0.03; O 171: 2.20 -1.71 -1.10; In 52: -1.23 -1.51 2.34; O 119: -2.25 2.02 0.46; In 38: 0.23 -3.04 -0.51; O 155: -0.99 0.41 2.99; O 150: 0.04 3.22 -1.15; O 72: -2.48 0.88 -2.52; O 73: 1.00 2.37 2.59; O 88: 3.52 1.02 0.65; O 90: 0.42 1.27 -3.50; In 12: -1.12 2.46 -2.63; O 117: 2.22 -0.36 3.11; O 129: 2.98 1.00 -2.35", "about_this_form": ["The film doesn't go back once this defect is undone, so its changes include a lasting rearrangement."], "nuclei": [{"nucleus": "²H of atom 180", "is": "a hydroxyl's H", "neighbours_(and_how_many_O_each_metal_has)": "nearest O at 0.972 and 2.05 Å; its O has In at 2.19 Å (5 O), In at 2.21 Å (6 O)", "C_Q_MHz": {"r²SCAN": 0.277, "LAK": 0.277, "HSE06": 0.28}, "η": {"r²SCAN": 0.04, "LAK": 0.04, "HSE06": 0.04}}, {"nucleus": "¹⁷O of atom 75", "is": "a hydroxyl's O", "neighbours_(and_how_many_O_each_metal_has)": "In at 2.19 Å (5 O), In at 2.21 Å (6 O); H at 0.972 Å", "from_the_defect_Å": 0.97, "in_the_perfect_film": "In at 2.04 Å (5 O), In at 2.12 Å (6 O), In at 2.21 Å (6 O)", "moved_from_there_Å": 0.38, "in_the_perfect_film_in_r²SCAN": {"C_Q_MHz": 5.12, "η": 0.49}, "C_Q_MHz": {"r²SCAN": -5.49, "LAK": -5.86, "HSE06": -5.45}, "η": {"r²SCAN": 0.59, "LAK": 0.5, "HSE06": 0.64}}, {"nucleus": "¹¹⁵In of atom 1", "is": "the most changed metal within 4 Å", "neighbours": "O at 2.12, 2.12, 2.14, 2.14 and 2.18 Å; nearest metal Ga at 3.27 Å", "from_the_defect_Å": 2.84, "in_the_perfect_film": "O at 2.12, 2.14, 2.16, 2.18, 2.21 and 2.26 Å; nearest metal In at 3.23 Å", "moved_from_there_Å": 0.25, "in_the_perfect_film_in_r²SCAN": {"C_Q_MHz": 157, "η": 0.68}, "C_Q_MHz": {"r²SCAN": 281, "LAK": 281, "HSE06": 293}, "η": {"r²SCAN": 0.28, "LAK": 0.28, "HSE06": 0.29}}], "other_atoms_within_4_Å": {"columns": "the atom (and its neighbours), its distance from the defect in Å, C_Q in MHz in the perfect film in r²SCAN, the same here in r²SCAN, LAK and HSE06, and η here in r²SCAN", "rows": ["O 149 (In3) 2.05 6.38 5.88 5.46 6.11 0.29", "O 153 (In3Ga) 2.37 2.96 3.08 2.89 3.20 0.48", "In 7 (6 O) 2.42 161 -167 -165 -175 0.15", "In 40 (5 O) 2.59 222 -178 -176 -188 0.76", "Ga 69 (4 O) 2.78 27.8 26.1 26.3 27.1 0.30", "O 134 (In2Ga) 2.87 2.96 -2.84 -2.73 -2.92 0.74", "O 171 (In4) 2.99 2.10 1.89 1.75 2.02 0.34", "In 52 (4 O) 3.04 222 199 198 211 0.76", "O 119 (In3, was In2Ga) 3.06 4.02 4.83 4.43 5.17 0.57", "In 38 (6 O) 3.10 -372 -376 -374 -394 0.67", "O 155 (In2Ga) 3.18 5.75 4.15 3.85 4.36 0.40", "O 150 (In3, was In4) 3.42 -2.32 4.57 4.25 4.84 0.67", "O 72 (In2Ga) 3.64 4.72 5.21 4.90 5.43 0.28", "O 73 (In4) 3.65 3.03 -2.80 -2.59 -3.01 0.95", "O 88 (In4) 3.72 2.26 1.81 -1.71 1.90 0.97", "O 90 (In4) 3.75 1.44 -1.37 -1.27 -1.48 0.56", "In 12 (5 O) 3.77 -164 222 220 232 0.43", "O 117 (In3Ga) 3.83 2.83 3.07 2.86 3.17 0.48", "O 129 (In3Ga) 3.93 1.75 1.85 1.74 1.92 0.05"]}, "run_times": ["r²SCAN ground state, with core levels and field gradients, in VASP, 2 runs (180 to 181 atoms): 496 to 854 s each on 16 vCPUs (AMD EPYC).", "LAK ground state, with core levels and field gradients, in VASP (181 atoms): 1,112 s on 16 vCPUs (AMD EPYC).", "HSE06 ground state, with core levels and field gradients, in VASP (181 atoms): 2,656 s on 16 vCPUs (Intel Xeon)."]}